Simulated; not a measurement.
{"formula": "C7H7KO6S", "space_group": "P-1", "property": "surface energy and band edges", "of": {"face": "(1 0 0)", "termination": "H2O2, with 2 H at 0.62 Å beneath it as cut"}, "method": {"name": "r²SCAN+rVV10 on a slab, with HSE06 for the band edges that are marked so", "program": "dft", "known_error": "In our tests on ten faces, ionisation energies were on average 0.4 eV off in HSE06 and 0.8 in r²SCAN, and up to 1.1 and 1.7 too low (MgO), and seven faces' affinities 0.3 and 0.4 eV off on average, and up to 0.9 and 1.2; the surface energy is untested."}, "notes": ["The cut isn't flat, but goes round some atoms.", "The cut breaks 5.0 K–O (2.76 to 2.83 Å) bonds per nm², for the two new faces together.", "The slab is bare and stoichiometric. A learned potential (PET-OMat) chose its cut and starting positions, from which r²SCAN+rVV10 relaxed it, with its middle held. A reconstruction may have been missed.", "The remaining notes are on the crystal's structure and ground state.", "The gap in r²SCAN+rVV10 is typically 20 to 30% too narrow, by our tests."], "caution": "The crystal's structure or ground state is in some doubt; see the notes after the results.", "structure": {"cell": {"a": 5.941, "b": 6.537, "c": 12.358, "alpha": 92.8, "beta": 96.39, "gamma": 106.06}, "sites": [["K", "2i", 0.1013, 0.3149, 0.1086], ["H", "2i", 0.1899, 0.8581, 0.2483], ["H", "2i", 0.3358, 0.3584, 0.4679], ["H", "2i", 0.3585, 0.8747, 0.4417], ["H", "2i", 0.4066, 0.8323, 0.7132], ["H", "2i", 0.4204, 0.7381, 0.8746], ["H", "2i", 0.5081, 0.3822, 0.6636], ["H", "2i", 0.4781, 0.0114, 0.1302], ["C", "2i", 0.0208, 0.7539, 0.4981], ["C", "2i", 0.0755, 0.8082, 0.3103], ["C", "2i", 0.1172, 0.7603, 0.6147], ["C", "2i", 0.1683, 0.2651, 0.7183], ["C", "2i", 0.1696, 0.8167, 0.4186], ["C", "2i", 0.2232, 0.3157, 0.5312], ["C", "2i", 0.3187, 0.3271, 0.6397], ["O", "2i", 0.0072, 0.2959, 0.3137], ["O", "2i", 0.1511, 0.0988, 0.9062], ["O", "2i", 0.253, 0.4832, 0.907], ["O", "2i", 0.3508, 0.8314, 0.6331], ["O", "2i", 0.4639, 0.7056, 0.1406], ["O", "2i", 0.5247, 0.85, 0.8386], ["S", "2i", 0.2867, 0.2851, 0.8578]], "relaxed_in": "r²SCAN+rVV10", "starting_structure": "a measured one from the Crystallography Open Database", "slab": {"atoms": 132, "thickness_A": 17.0, "surface_cell": {"a": 6.54, "b": 12.36, "gamma": 92.8}}}, "values": {"surface_energy_J_per_m2": 0.2, "ionisation_energy_eV": 6.94, "electron_affinity_eV": 3.36, "ionisation_energy_hse06_eV": 7.38, "electron_affinity_hse06_eV": 3.02, "gap_at_face_eV": 3.58, "tensile_surface_stress_averaged_over_directions_N_per_m": 0.0, "outer_atoms_move_out_from_slab_middle_A": {"H": {"least": -0.03, "greatest": 0.1}, "O": {"least": -0.1, "greatest": 0.08}}}, "ground_state": {"method": "r²SCAN+rVV10", "program": "dft", "energy_above_hull_meV_per_atom": 145, "magnetic_order": "none"}, "notes_on_the_results": {"notes": ["The remaining notes are on the crystal's structure and ground state.", "Its volume ends 6% smaller than in the measured structure from which it began."]}, "run_times": {"this_property": ["The learned potential PET-OMat, first guess at the structure, which DFT may not use (44 atoms): 21 s on 4 vCPUs (Intel Xeon).", "The learned potential PET-OMat, screening and relaxations of candidate slabs, 4 runs: from 4.0 min (at most 128 atoms, 1 face) to 21 min (at most 200 atoms, 10 faces) on 16 vCPUs, summing to 46 min.", "r²SCAN+rVV10 relaxation in a fixed cell, 6 runs (cell with vacuum): from 20 s (44 atoms, 9 k-points, 8 steps) to 98 s (132 atoms, 6 k-points, 9 steps) on 16 vCPUs, summing to 6.2 min.", "r²SCAN+rVV10 single point, 12 runs: from 4 s (44 atoms, 6 k-points, cell with vacuum) to 63 s (132 atoms, 8 k-points, cell with vacuum) on 16 vCPUs, summing to 5.1 min.", "r²SCAN+rVV10 single point with band energies, 5 runs: from 3 s (44 atoms, 12 k-points, bands at 1 k-point) to 2.9 min (132 atoms, 8 k-points, bands at 22 k-points, cell with vacuum) on 16 vCPUs, summing to 5.3 min.", "HSE06 single point with band energies (44 atoms, 12 k-points, bands at 2 k-points): 33 s on 16 vCPUs (Intel Xeon).", "HSE06 single point, 3 runs (cell with vacuum): from 29 s (44 atoms, 6 k-points) to 71 s (88 atoms, 2 k-points) on 16 vCPUs, summing to 2.2 min.", "Together these used 17 vCPU-hours.", "These runs were for 3 cuts of its faces together."]}}